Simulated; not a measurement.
{"formula": "Mg4GaSn", "space_group": "C2/m", "property": "relaxed structure and formation energy", "method": {"name": "r²SCAN", "program": "dft", "known_error": "On alloys and other crystals with few anions or none in our tests, it missed measured formation enthalpies by 0.05 eV per atom and volumes by 1.5% on average. Its competing phases and elements may have used any of our builds. Put on one zero, their energies agreed within 0.13 meV per atom in nine of ten, but about one magnetic run in fifty ended in another state."}, "notes": ["A learned potential took the relaxation's first steps, and DFT finished it. No distortion of lower symmetry was looked for, except any that an order of spins or orbitals brings, so the crystal may be unstable against one.", "The values with spin–orbit coupling rest on a further run, with no atom moved. All the others leave it out.", "The hull is built from a list of measured and predicted phases of these elements, in the same method. Most of those were relaxed by a learned potential and then loosely by DFT, which in a few left the potential's cell as it was.", "The states at the Fermi level are averaged over about 0.1 eV.", "A label such as Mg1 counts that element's sites, in the structure's order.", "The formation energy is relative to hcp Mg, α-Ga and grey Sn.", "Our list of phases has no other structure of this formula, so none was compared.", "r²SCAN puts grey tin, the reference for Sn, about 0.1 eV per atom too far below white tin, the metal (against the real difference in Mehl et al., arXiv:2010.07168). So a metal's formation energy can be about 0.1 eV too high for each Sn atom, as our fit to measured intermetallics also finds, with a wide scatter. That changes its energy above the hull only where elemental Sn is a competing phase."], "structure": {"cell": {"a": 9.871, "b": 4.299, "c": 6.428, "beta": 109.62}, "sites": [["Mg", "4i", 0.3349, 0, 0.1627], ["Mg", "4i", 0.3399, 0, 0.6793], ["Ga", "2a", 0, 0, 0], ["Sn", "2c", 0, 0, 0.5]], "relaxed_in": "r²SCAN", "before_relaxation": {"source": "a calculated one from the Alexandria database", "space_group": "C2/m", "cell": {"a": 9.937, "b": 4.31, "c": 6.488, "beta": 108.53}, "sites": [["Mg", "4i", 0.3361, 0, 0.1602], ["Mg", "4i", 0.3385, 0, 0.6761], ["Ga", "2a", 0, 0, 0], ["Sn", "2c", 0, 0, 0.5]]}}, "values": {"formation_energy_eV_per_atom": -0.078, "energy_above_hull_meV_per_atom": 129, "cohesive_energy_eV_per_atom": 2.24, "band_gap_eV": 0.0, "states_at_fermi_level_per_eV_per_atom": 0.4, "unenhanced_sommerfeld_coefficient_mJ_per_K2_per_mol_of_atoms": 0.93, "density_g_per_cm3": 3.69, "volume_Å3_per_atom": 21.41, "magnetic_order": "none", "formation_energy_with_spin_orbit_eV_per_atom": -0.078, "band_gap_with_spin_orbit_eV": 0.0, "states_at_fermi_level_with_spin_orbit_per_eV_per_atom": 0.4, "dimensions_of_bonding": 3, "is_polar": false, "nearest_neighbours_Å": {"Mg–Mg": 3.02, "Mg–Ga": 3.03, "Mg–Sn": 3.1}, "neighbours": {"Mg1": "7 Mg at 3.02 to 3.30 Å, 3 Ga (2 at 3.08 and 1 at 3.11 Å) and 2 Sn at 3.10 Å [cuboctahedron]", "Mg2": "7 Mg at 3.02 to 3.30 Å, 2 Ga at 3.03 Å and 3 Sn (2 at 3.11 and 1 at 3.16 Å) [cuboctahedron]", "Ga": "10 Mg (4 at 3.03, 4 at 3.08 and 2 at 3.11 Å) and 2 Sn at 3.21 Å [cuboctahedron]", "Sn": "10 Mg (4 at 3.10, 4 at 3.11 and 2 at 3.16 Å) and 2 Ga at 3.21 Å [cuboctahedron]"}, "lowest_mixture_of_other_formulas": [{"formula": "Mg2Ga", "space_group": "P-62c", "share_of_atoms": 0.5, "formation_energy_eV_per_atom": -0.154, "structure_is_from": "the Materials Project"}, {"formula": "Mg2Sn", "space_group": "Fm-3m", "share_of_atoms": 0.5, "formation_energy_eV_per_atom": -0.26, "structure_is_from": "the Materials Project"}], "energy_above_that_mixture_meV_per_atom": 129}, "notes_on_the_results": {"notes": ["No moments survive from a start with parallel spins."]}, "run_times": {"relaxation_and_ground_state": ["The learned potential PET-MAD, first guess at the structure, which DFT may not use (6 atoms): 11 s on 4 vCPUs (Intel Xeon).", "r²SCAN single point, 4 runs (6 atoms): from 10 s (72 k-points, spin-polarised) to 25 s (784 k-points) on 4 vCPUs (Intel Xeon), summing to 58 s.", "r²SCAN relaxation, 2 runs (6 atoms, 6 steps): 14 s (288 k-points) and 22 s (784 k-points) on 16 vCPUs (Intel Xeon).", "r²SCAN single point with band energies (6 atoms, 400 k-points, bands at 463 k-points): 7 s on 16 vCPUs (Intel Xeon).", "r²SCAN single point with density of states (6 atoms, 196 k-points, 1,568-point k-mesh for the density of states): 7 s on 16 vCPUs (Intel Xeon).", "r²SCAN+SOC single point with density of states (6 atoms, 196 k-points, 1,568-point k-mesh for the density of states): 25 s on 16 vCPUs (Intel Xeon).", "Together these used 25 vCPU-minutes."]}}